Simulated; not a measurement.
{"formula": "NH4Zr2(PO4)3", "space_group": "R3c", "property": "relaxed structure and formation energy", "method": {"name": "r²SCAN", "program": "dft", "known_error": "On oxides and halides in our tests, it missed measured formation enthalpies by 0.07 eV per atom and volumes by 1% on average. Its competing phases and elements may have used any of our builds. Put on one zero, their energies agreed within 0.13 meV per atom in nine of ten, but about one magnetic run in fifty ended in another state."}, "notes": ["A learned potential took the relaxation's first steps, and DFT finished it. No distortion of lower symmetry was looked for, except any that an order of spins or orbitals brings, so the crystal may be unstable against one.", "The hull is built from a list of measured and predicted phases of these elements, in the same method. Most of those were relaxed by a learned potential and then loosely by DFT, which in a few left the potential's cell as it was.", "In our tests the cohesive energies of 22 transition metals missed by 0.4 eV per atom on average, and a compound carries its elements' errors in proportion.", "A label such as H1 counts that element's sites, in the structure's order.", "Our list of phases has no other structure of this formula, so none was compared.", "The relaxed crystal is itself among the listed phases, one from the Materials Project.", "The gap in r²SCAN is typically 20 to 30% too narrow, by our tests."], "values": {"formation_energy_eV_per_atom": -2.396, "energy_above_hull_meV_per_atom": 0, "cohesive_energy_eV_per_atom": 5.57, "band_gap_eV": 5.11, "gap_is_direct": false, "least_direct_gap_eV": 5.13, "density_g_per_cm3": 3.01, "volume_Å3_per_atom": 12.19, "magnetic_order": "none", "dimensions_of_bonding": 3, "is_polar": true, "nearest_neighbours_Å": {"N–H": 1.02, "P–O": 1.53, "Zr–O": 2.07}, "neighbours": {"N": "4 H at 1.02 Å", "H1": "1 N at 1.02 Å, facing 3 O at 2.22 Å (N–H···O 133°)", "H2": "1 N at 1.02 Å, facing 1 O at 2.18 Å (N–H···O 126°)", "Zr1 and Zr2": "6 O at 2.07 to 2.08 Å [ZrO₆ octahedron, angles 86 to 97°]", "P": "4 O (2 at 1.53 and 2 at 1.54 Å)", "O1, O2, O3 and O4": "1 P at 1.53 to 1.54 Å and 1 Zr at 2.07 to 2.08 Å (P–O–Zr 147 to 158°)"}, "lowest_mixture_of_other_formulas": [{"formula": "Zr2O(PO4)2", "space_group": "Cmce", "share_of_atoms": 0.443, "formation_energy_eV_per_atom": -3.089, "structure_is_from": "the Materials Project"}, {"formula": "(NH4)4P2O7", "space_group": "C2/c", "share_of_atoms": 0.33, "formation_energy_eV_per_atom": -1.06, "structure_is_from": "the Materials Project"}, {"formula": "ZrP2O7", "space_group": "P2_1/c", "share_of_atoms": 0.227, "formation_energy_eV_per_atom": -2.859, "structure_is_by_analogy": true}], "energy_above_that_mixture_meV_per_atom": -28}, "structure": {"cell": {"a": 8.699, "c": 24.549}, "sites": [["N", "6a", 0, 0, 0.001], ["H", "6a", 0, 0, 0.0425], ["H", "18b", 0.0662, 0.1266, 0.4862], ["Zr", "6a", 0, 0, 0.1561], ["Zr", "6a", 0, 0, 0.3536], ["P", "18b", 0.0026, 0.2863, 0.2542], ["O", "18b", 0.026, 0.2029, 0.9047], ["O", "18b", 0.057, 0.2147, 0.2055], ["O", "18b", 0.16, 0.4664, 0.2705], ["O", "18b", 0.1723, 0.4523, 0.9702]], "relaxed_in": "r²SCAN", "before_relaxation": {"source": "a calculated one from the Materials Project", "space_group": "R3c", "cell": {"a": 8.811, "c": 24.711}, "sites": [["N", "6a", 0, 0, 0], ["H", "6a", 0, 0, 0.0415], ["H", "18b", 0.0599, 0.1257, 0.4849], ["Zr", "6a", 0, 0, 0.1559], ["Zr", "6a", 0, 0, 0.3541], ["P", "18b", 0.0023, 0.2863, 0.2546], ["O", "18b", 0.0269, 0.203, 0.9058], ["O", "18b", 0.0533, 0.2135, 0.2055], ["O", "18b", 0.1594, 0.4664, 0.27], ["O", "18b", 0.1701, 0.4533, 0.9709]]}}, "notes_on_the_results": {"notes": ["Through its 6 O, each Zr shares corners with 6 P. Through its 4 O, P shares corners with 4 Zr. That count leaves out N.", "The formation energy is relative to N₂ molecules, H₂ molecules, ω-Zr (lower in r²SCAN than its usual form), black P (measured enthalpies usually start from red P or else from white P, which lies higher) and O₂ molecules.", "No moments survive from a start with parallel spins.", "The band gap is indirect, from Γ to a point near k = (0, 0, 0.77). At their nearest, the two edges' k-points lie 0.20 Å⁻¹ apart. The least direct gap lies at a point near k = (0, 0, 0.62). Here k is in the reciprocal axes of the conventional cell."]}, "run_times": {"relaxation_and_ground_state": ["The learned potential PET-MAD, first guess at the structure, which DFT may not use (44 atoms): 20 s on 4 vCPUs (Intel Xeon).", "r²SCAN single point (44 atoms, 25 k-points, spin-polarised): 21 s on 16 vCPUs (Intel Xeon).", "r²SCAN relaxation, 2 runs (44 atoms): 11 s (108 k-points, 2 steps) and 31 s (25 k-points, 7 steps) on 16 vCPUs.", "r²SCAN single point with band energies, 2 runs (44 atoms, 25 k-points): 15 s (bands at 11 k-points) and 21 s (bands at 29 k-points) on 16 vCPUs (Intel Xeon).", "Together these used 28 vCPU-minutes."]}}